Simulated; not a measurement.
{"material": "amorphous ZrO₂", "defect": "Ru in place of Zr", "method": "These results are calculated by density functional theory, in the hybrid HSE06 unless a key names another functional. The film is modelled by 6 periodic cells, with no surface, which were chosen from 12 for a low energy and a wide gap. First the learned potential PET-MAD-S 1.6 quenched them from the melt at about 70 K/ps, with springs to keep hot anions from pairing. r²SCAN then aged each by keeping whichever of over 100 local disturbances lowered it, and r²SCAN+rVV10 relaxed it to zero stress. Plain r²SCAN then relaxed its atoms once more. Each site is a random Zr atom of a cell. The film only relaxes about the defect, and isn't melted or annealed with it, so an impurity that was there during growth may be bonded otherwise. Our plane-wave PAW DFT code relaxed each charge at fixed volume and spin, first in r²SCAN (500 eV) from distorted starts and from the neighbouring charges' structures, and then in HSE06 (450 eV) from the best of those, at Γ. Spin–orbit coupling and zero-point motion are left out. Charged cells have Kumagai and Oba's correction, and vertical levels that of Gake et al., both in our own code, with the film's dielectric constants from perturbation theory in r²SCAN, at Γ in one to three of its cells.", "known_error": "In our tests, mostly on vacancies, H and main-group guests in oxides and nitrides, a site's thermodynamic level in HSE06 moved by 0.05 eV in VASP at the same structures (root mean square), by 0.2 in a cell four times as large, and by 0.2 with 60% more starts, which moved a mean of six sites by 0.1. Most hardly moved, and a few by 1 eV or more. Those starts moved HSE06's vertical levels by 0.4 eV, and formation energies in both HSE06 and r²SCAN by 0.2, apart from two sites in Si₃N₄. Where we compared them, HSE06's gaps of such cells lay from about 1.5 eV under measured ones (SiO₂ and AlN) to about 1 over (Nb₂O₅), so whether a level near an edge is in a real film's gap isn't settled.", "check_against_measurements": "In HSE06, eleven vertical levels in amorphous oxides were 0.9 eV from measured absorption, photoemission and detrapping energies (root mean square), which misses our bar of 0.6, though an absorption also has the attraction that these leave out. The error in a change was 1.2 eV, against 2.1 for predicting none. HSE06's thermodynamic levels in two silicate glasses failed against redox potentials in melts: under 80% of pairs were in order, and changes were worse than predicting none. A melt compensates each charge and these cells don't, and the errors follow the defect's charge, by about 1 eV for each unit.", "definitions": "A level is the Fermi level at which two relaxed charges are equal in energy, whatever barrier lies between them. A vertical level keeps the atoms of its first charge, and has no attraction between electron and hole. Each method's edges are its own highest filled and lowest empty levels of the same cell with nothing added. They can be tail states, and they and the film's own traps can lie on the miscoordinated atoms that a fast quench leaves. U is the level at which a charge gains an electron less that at which it loses one. It is given only at sites where every carrier is on or beside the defect, and the spin on the Ru changes in both steps with no bond between anions made or broken, so its mean needn't be the difference of the mean levels. A carrier counts as spread if under about half of it lies in a sphere of 15 atoms' volume. So small a cell can't hold a shallow, hydrogen-like state. A state with no unpaired electron is spin-restricted. Each method has its own state of each charge, which is the lowest that it found, except that one with a spread carrier has to be 0.7 eV lower to count, and one with a carrier trapped elsewhere 0.5 eV. Charges that weren't tried can be lower, as the film itself can trap further carriers. A bond is any contact within 0.45 Å of the covalent radii's sum that no third atom bridges at over 80°. Formation energies have the Fermi level at the method's own valence edge, and exchange atoms with hcp Ru and ω-Zr. They leave out what the glass itself gained, where undoing the defect shows a gain. If the Ru held all the change, its formal valence would be the charge plus 4. An atom's spin or share is that in its Voronoi cell.", "charges_tried": ["+2", "+1", "0", "−1", "−2"], "site": "3 of 6", "place_angstrom": [0.22, 1.96, 2.57], "bonds_of_the_Zr_that_was_there_in_r2scan": "O at 2.07, O at 2.13, O at 2.16, O at 2.16, O at 2.17, O at 2.36, O at 2.36 Å", "the_host_cells_atoms_by_number_of_bonds_in_r2scan": {"O": {"2": 2, "3": 44, "4": 26}, "Zr": {"5": 1, "6": 14, "7": 17, "8": 4}}, "structure_before_relaxing_made_from_the_r2scan_host": {"lattice_angstrom": [[10.934, -0.122, 0.162], [-0.114, 11.28, 0.072], [0.161, 0.07, 10.862]], "positions_angstrom": {"O1": [3.13, 9.31, 3.2], "O2": [2.6, 5.38, 9.8], "O3": [5.47, 4.79, 5.38], "O4": [10.8, 6.61, 10.31], "O5": [4.55, 7.03, 3.26], "O6": [2.62, 10.76, 8.12], "O7": [4.6, 0.75, 9.43], "O8": [3.43, 4.46, 2.07], "O9": [6.38, 7.21, 7.99], "O10": [10.29, 1.44, 11.53], "O11": [7.09, 6.42, 3.68], "O12": [6.81, 1.28, 4.74], "O13": [9.45, -0.11, 6.65], "O14": [0.7, 9.49, 3.93], "O15": [7.52, 9.7, 7.96], "O16": [8.4, 7.69, 9.93], "O17": [2.09, 2.19, 8.44], "O18": [2.09, 0.56, 2.9], "O19": [9.95, 2.79, 7.47], "O20": [8.09, 10.7, 4.19], "O21": [4.83, 9.09, 8.9], "O22": [7.8, 10.85, 10.19], "O23": [1.36, 7.56, 6.01], "O24": [4.35, 2.72, 0.36], "O25": [3.5, 4.63, 7.32], "O26": [9.49, 7.07, 3.08], "O27": [10.01, 9.75, 10.71], "O28": [7.24, 2.45, 10.12], "O29": [2.85, 8.97, 0.73], "O30": [9.56, 6.37, 6.43], "O31": [8.59, 5.69, 1.14], "O32": [11.3, 3.45, 9.98], "O33": [6.01, 9.33, 2.89], "O34": [0.92, 5.54, 1.14], "O35": [10.4, 11.09, 2.65], "O36": [4.42, 11.37, 4.52], "O37": [10.81, 5.21, 4.39], "O38": [1.76, 3.09, 3.58], "O39": [4.76, 0.81, 1.92], "O40": [8.69, 3.93, 5.16], "O41": [4.44, 7.04, 6.27], "O42": [0.84, 10.7, 6.16], "O43": [-0.87, 3.77, 2.12], "O44": [10.79, 1.36, 4.8], "O45": [3.03, 5.32, 4.55], "O46": [4.48, 3.01, 3.83], "O47": [6.97, 3.86, 3.37], "O48": [7.43, 1.69, 7.17], "O49": [7.08, 4.29, 7.31], "O50": [3.61, 6.7, 0.73], "O51": [1.58, 7.08, 3.39], "O52": [0.49, 8.33, 1.2], "O53": [8.52, -2.15, 1.88], "O54": [2.6, 1.38, 5.91], "O55": [9.32, 8.7, 5.12], "O56": [7.27, 0.68, 1.59], "O57": [3.28, 9.25, 5.98], "O58": [-0.09, 0.63, 8.6], "O59": [2.0, -0.06, 10.96], "O60": [5.85, 5.12, 1.22], "O61": [8.75, 4.98, 9.45], "O62": [4.89, 2.57, 6.55], "O63": [2.16, 8.43, 9.18], "O64": [5.61, 5.13, 9.49], "O65": [1.75, 2.48, 11.95], "O66": [5.15, 10.12, 0.27], "O67": [11.18, 5.35, 8.0], "O68": [6.61, 9.12, 5.47], "O69": [5.36, 10.92, 7.0], "O70": [6.27, 7.72, 11.27], "O71": [10.48, 8.63, 8.12], "O72": [1.26, 3.57, 6.27], "Zr73": [6.75, 3.14, 5.47], "Zr74": [9.7, 6.71, 8.46], "Zr75": [10.09, 10.6, 4.74], "Zr76": [8.11, 3.04, 8.47], "Zr77": [9.52, 7.8, 0.93], "Zr78": [1.01, 1.56, 10.16], "Zr79": [1.61, 5.07, 3.0], "Zr80": [6.15, 0.06, 3.25], "Zr81": [8.96, -0.27, 1.03], "Zr82": [0.53, 1.47, 6.7], "Zr83": [10.26, 4.59, 0.39], "Zr84": [1.49, 9.95, 1.99], "Zr85": [1.77, 4.26, 8.33], "Zr86": [3.31, 3.48, 5.48], "Zr87": [4.24, 4.82, 10.97], "Zr88": [5.41, 5.53, 7.36], "Zr89": [6.99, 5.89, -0.26], "Zr90": [7.69, 8.39, 3.82], "Zr91": [8.64, 5.02, 3.35], "Zr92": [4.13, 0.97, 7.46], "Zr93": [3.44, 10.21, 9.93], "Zr94": [5.26, 5.06, 3.3], "Zr95": [5.36, 8.72, 6.94], "Zr96": [4.59, 8.38, 1.72], "Zr97": [3.38, 2.28, 2.22], "Zr98": [1.96, 7.23, 10.82], "Zr99": [10.34, 4.45, 6.24], "Zr100": [7.32, 11.15, 6.26], "Zr101": [2.62, 10.86, 4.73], "Zr102": [10.79, 7.36, 4.73], "Zr103": [9.37, 10.25, 8.75], "Zr104": [3.12, 7.51, 4.69], "Zr105": [1.57, 9.12, 7.35], "Zr106": [6.62, 9.15, 9.83], "Zr107": [5.93, 1.19, 10.98], "Ru108": [0.22, 1.96, 2.57]}}, "gap_in_hse06_ev": 5.15, "gap_in_r2scan_ev": 3.99, "levels": [{"charges": "+2/+1", "above_valence_edge_in_hse06_ev": 0.83, "below_conduction_edge_in_hse06_ev": 4.32, "above_valence_edge_in_r2scan_ev": 0.31}, {"charges": "+1/0", "above_valence_edge_in_hse06_ev": 1.67, "below_conduction_edge_in_hse06_ev": 3.48, "above_valence_edge_in_r2scan_ev": 1.22}, {"charges": "0/−1", "above_valence_edge_in_hse06_ev": 2.51, "below_conduction_edge_in_hse06_ev": 2.63, "above_valence_edge_in_r2scan_ev": 1.98}, {"charges": "−1/−2", "above_valence_edge_in_hse06_ev": 3.24, "below_conduction_edge_in_hse06_ev": 1.91, "above_valence_edge_in_r2scan_ev": 2.51}], "vertical_levels": [{"from_charge": "+2", "to_charge": "+1", "above_valence_edge_in_hse06_ev": 2.02, "below_conduction_edge_in_hse06_ev": 3.12}, {"from_charge": "+1", "to_charge": "+2", "above_valence_edge_in_hse06_ev": -0.23, "below_conduction_edge_in_hse06_ev": 5.37, "notes_on_hse06": ["Here it lies within the valence band."]}, {"from_charge": "+1", "to_charge": "0", "above_valence_edge_in_hse06_ev": 2.79, "below_conduction_edge_in_hse06_ev": 2.36}, {"from_charge": "0", "to_charge": "+1", "above_valence_edge_in_hse06_ev": 0.52, "below_conduction_edge_in_hse06_ev": 4.62}, {"from_charge": "0", "to_charge": "−1", "above_valence_edge_in_hse06_ev": 3.5, "below_conduction_edge_in_hse06_ev": 1.64}, {"from_charge": "−1", "to_charge": "0", "above_valence_edge_in_hse06_ev": 1.55, "below_conduction_edge_in_hse06_ev": 3.6}, {"from_charge": "−1", "to_charge": "−2", "above_valence_edge_in_hse06_ev": 4.16, "below_conduction_edge_in_hse06_ev": 0.99}, {"from_charge": "−2", "to_charge": "−1", "above_valence_edge_in_hse06_ev": 2.27, "below_conduction_edge_in_hse06_ev": 2.87}], "u_by_charge_in_hse06_ev": {"+1": 0.84, "0": 0.84, "−1": 0.73}, "states_in_hse06": [{"charge": "+2", "unpaired_electrons": 2, "carriers": "on or beside the defect", "lowest_of_the_charges_tried_at_fermi_levels": "below 0.83 eV", "formation_energy_in_r2scan_ev": 6.97, "correction_included_in_hse06_ev": 0.23, "bonds_of_the_added_Ru": "O at 1.73, O at 1.82, O at 1.85, O at 1.92, O at 2.00, O at 2.21 Å", "atoms_with_most_spin": [{"atom": "Ru108", "spin": 1.26}, {"atom": "O43", "spin": 0.32, "from_the_added_atom_angstrom": 1.7, "bonds": "Ru at 1.73, Zr at 2.77 Å"}, {"atom": "O38", "spin": 0.12, "from_the_added_atom_angstrom": 1.9, "bonds": "Ru at 1.92, Zr at 2.11, Zr at 2.29, Zr at 2.64 Å"}, {"atom": "O35", "spin": 0.1, "from_the_added_atom_angstrom": 2.0, "bonds": "Ru at 2.00, Zr at 2.12, Zr at 2.35, Zr at 2.66 Å"}], "other_minima": [{"uncorrected_energy_over_this_in_hse06_ev": -0.1, "unpaired_electrons": 4, "carriers": "some trapped elsewhere in the film"}, {"uncorrected_energy_over_this_in_hse06_ev": 0.18, "unpaired_electrons": 0}], "unpaired_electrons_tried_in_either_method": [0, 2, 4], "starts": {"HSE06": 3, "r²SCAN": 20}, "largest_force_ev_per_angstrom": 0.023, "relaxed_positions_of_atoms_that_moved_over_0.15_angstrom": {"O4": [10.76, 6.73, 10.21], "O6": [2.8, 10.71, 8.03], "O9": [6.53, 7.05, 7.67], "O10": [9.9, 1.02, 10.4], "O12": [6.98, 1.25, 5.06], "O13": [9.6, -0.11, 6.48], "O14": [0.47, 9.46, 3.63], "O15": [7.74, 9.57, 8.14], "O16": [8.29, 7.44, 9.96], "O21": [5.0, 8.93, 8.97], "O22": [7.44, 10.99, 10.37], "O23": [1.31, 7.71, 5.97], "O24": [4.11, 2.71, 0.33], "O27": [9.55, 9.65, 10.58], "O28": [7.05, 2.58, 10.22], "O31": [8.69, 5.46, 1.23], "O32": [11.44, 3.34, 10.13], "O34": [0.74, 5.57, 1.17], "O35": [10.33, 11.44, 2.45], "O36": [4.54, 11.48, 4.66], "O41": [4.32, 6.95, 6.42], "O42": [0.98, 10.71, 5.9], "O43": [-0.83, 3.14, 2.4], "O44": [10.94, 1.36, 4.67], "O48": [7.96, 0.99, 7.98], "O49": [7.1, 3.92, 7.34], "O52": [0.42, 8.45, 1.04], "O56": [7.29, 0.82, 1.72], "O58": [0.37, 0.26, 8.32], "O61": [8.75, 4.8, 9.56], "O65": [1.5, 2.21, 12.07], "O67": [11.05, 5.3, 8.1], "O69": [5.52, 10.82, 7.11], "O70": [6.36, 7.68, 11.44], "Zr74": [9.66, 6.95, 8.34], "Zr76": [8.17, 2.86, 8.63], "Zr78": [0.97, 1.41, 9.98], "Zr80": [6.22, 0.13, 3.37], "Zr82": [0.69, 1.44, 6.66], "Zr83": [10.26, 4.78, 0.0], "Zr89": [7.01, 5.73, -0.14], "Zr91": [8.55, 5.16, 3.39], "Zr92": [4.28, 0.89, 7.43], "Zr100": [7.44, 10.94, 6.36], "Zr101": [2.77, 10.82, 4.7], "Zr103": [9.23, 10.79, 8.85], "Zr105": [1.48, 9.25, 7.35], "Zr106": [6.74, 9.12, 9.96], "Ru108": [0.41, 1.98, 2.77]}}, {"charge": "+1", "unpaired_electrons": 3, "carriers": "on or beside the defect", "lowest_of_the_charges_tried_at_fermi_levels": "above 0.83 eV and below 1.67 eV", "formation_energy_in_r2scan_ev": 7.28, "correction_included_in_hse06_ev": 0.06, "bonds_of_the_added_Ru": "O at 1.89, O at 1.91, O at 1.91, O at 1.97, O at 1.98, O at 2.12 Å", "atoms_with_most_spin": [{"atom": "Ru108", "spin": 2.02}, {"atom": "O43", "spin": 0.29, "from_the_added_atom_angstrom": 1.9, "bonds": "Ru at 1.91, Zr at 2.32, Zr at 2.78 Å"}, {"atom": "O65", "spin": 0.19, "from_the_added_atom_angstrom": 1.9, "bonds": "Ru at 1.89, Zr at 2.22, Zr at 2.24 Å"}, {"atom": "O44", "spin": 0.17, "from_the_added_atom_angstrom": 2.0, "bonds": "Ru at 1.97, Zr at 2.14, Zr at 2.21 Å"}], "unpaired_electrons_tried_in_either_method": [1, 3], "starts": {"HSE06": 1, "r²SCAN": 14}, "largest_force_ev_per_angstrom": 0.008, "relaxed_positions_of_atoms_that_moved_over_0.15_angstrom": {"O6": [2.8, 10.69, 8.03], "O9": [6.48, 7.07, 7.64], "O10": [9.93, 0.97, 10.39], "O12": [6.97, 1.25, 5.06], "O13": [9.59, -0.12, 6.48], "O14": [0.43, 9.48, 3.59], "O15": [7.72, 9.59, 8.12], "O16": [8.31, 7.37, 9.9], "O21": [5.0, 8.93, 8.96], "O22": [7.42, 10.99, 10.37], "O23": [1.3, 7.75, 5.97], "O24": [4.18, 2.73, 0.32], "O27": [9.46, 9.6, 10.56], "O28": [7.05, 2.56, 10.22], "O31": [8.65, 5.54, 1.28], "O32": [11.4, 3.35, 10.06], "O35": [10.33, 11.5, 2.39], "O36": [4.52, 11.5, 4.61], "O41": [4.29, 6.96, 6.4], "O42": [0.96, 10.72, 5.86], "O43": [-0.66, 3.41, 2.1], "O48": [7.98, 0.99, 7.99], "O49": [7.1, 3.93, 7.36], "O52": [0.39, 8.44, 1.01], "O56": [7.3, 0.8, 1.72], "O58": [0.38, 0.26, 8.28], "O61": [8.82, 4.69, 9.7], "O65": [1.62, 2.27, 11.96], "O66": [5.06, 9.99, 0.33], "O69": [5.49, 10.86, 7.11], "O70": [6.42, 7.68, 11.44], "Zr74": [9.75, 6.89, 8.41], "Zr75": [10.07, 10.67, 4.6], "Zr76": [8.19, 2.87, 8.64], "Zr78": [1.0, 1.43, 9.98], "Zr80": [6.23, 0.12, 3.36], "Zr82": [0.64, 1.46, 6.59], "Zr89": [7.05, 5.69, -0.15], "Zr91": [8.56, 5.15, 3.43], "Zr100": [7.43, 10.95, 6.37], "Zr101": [2.77, 10.83, 4.68], "Zr103": [9.25, 10.79, 8.83], "Zr105": [1.45, 9.28, 7.35], "Zr106": [6.76, 9.1, 9.94], "Ru108": [0.47, 1.99, 2.7]}}, {"charge": "0", "unpaired_electrons": 2, "carriers": "on or beside the defect", "lowest_of_the_charges_tried_at_fermi_levels": "above 1.67 eV and below 2.51 eV", "formation_energy_in_r2scan_ev": 8.49, "bonds_of_the_added_Ru": "O at 1.87, O at 1.94, O at 1.98, O at 1.98, O at 2.06, O at 2.52 Å", "atoms_with_most_spin": [{"atom": "Ru108", "spin": 1.47}, {"atom": "O65", "spin": 0.24, "from_the_added_atom_angstrom": 1.9, "bonds": "Ru at 1.87, Zr at 2.25, Zr at 2.28 Å"}, {"atom": "O44", "spin": 0.18, "from_the_added_atom_angstrom": 1.9, "bonds": "Ru at 1.94, Zr at 2.14, Zr at 2.18 Å"}], "other_minima": [{"uncorrected_energy_over_this_in_hse06_ev": 0.47, "unpaired_electrons": 4}], "unpaired_electrons_tried_in_either_method": [0, 2, 4], "starts": {"HSE06": 2, "r²SCAN": 16}, "largest_force_ev_per_angstrom": 0.024, "relaxed_positions_of_atoms_that_moved_over_0.15_angstrom": {"O6": [2.79, 10.71, 8.03], "O9": [6.44, 7.08, 7.68], "O10": [9.9, 1.0, 10.43], "O12": [6.95, 1.25, 5.07], "O13": [9.57, -0.15, 6.5], "O14": [0.48, 9.47, 3.67], "O15": [7.7, 9.61, 8.12], "O16": [8.29, 7.42, 9.86], "O21": [4.97, 8.98, 8.96], "O22": [7.42, 10.99, 10.37], "O23": [1.31, 7.72, 5.99], "O24": [4.16, 2.75, 0.33], "O27": [9.48, 9.62, 10.58], "O28": [7.04, 2.56, 10.22], "O35": [10.37, 11.36, 2.41], "O36": [4.5, 11.49, 4.6], "O41": [4.28, 6.96, 6.41], "O42": [0.96, 10.71, 5.91], "O48": [7.96, 1.0, 8.0], "O49": [7.09, 3.93, 7.34], "O52": [0.39, 8.44, 1.05], "O56": [7.3, 0.79, 1.73], "O58": [0.35, 0.31, 8.32], "O61": [8.79, 4.71, 9.67], "O65": [1.56, 2.34, 12.01], "O66": [5.03, 10.03, 0.34], "O69": [5.47, 10.87, 7.09], "O70": [6.36, 7.71, 11.39], "Zr73": [6.76, 3.21, 5.33], "Zr74": [9.76, 6.9, 8.43], "Zr76": [8.17, 2.89, 8.65], "Zr78": [0.97, 1.48, 10.02], "Zr80": [6.23, 0.12, 3.37], "Zr89": [7.04, 5.74, -0.2], "Zr100": [7.42, 10.95, 6.37], "Zr103": [9.22, 10.81, 8.85], "Zr105": [1.45, 9.26, 7.36], "Ru108": [0.56, 1.9, 2.78]}}, {"charge": "−1", "unpaired_electrons": 1, "carriers": "on or beside the defect", "lowest_of_the_charges_tried_at_fermi_levels": "above 2.51 eV and below 3.24 eV", "formation_energy_in_r2scan_ev": 10.47, "correction_included_in_hse06_ev": 0.07, "bonds_of_the_added_Ru": "O at 1.99, O at 1.99, O at 2.01, O at 2.03, O at 2.07 Å", "atoms_with_most_spin": [{"atom": "Ru108", "spin": 0.81}], "other_minima": [{"uncorrected_energy_over_this_in_hse06_ev": 0.18, "unpaired_electrons": 3}], "unpaired_electrons_tried_in_either_method": [1, 3, 5], "starts": {"HSE06": 2, "r²SCAN": 20}, "largest_force_ev_per_angstrom": 0.031, "relaxed_positions_of_atoms_that_moved_over_0.15_angstrom": {"O6": [2.78, 10.7, 8.06], "O9": [6.43, 7.09, 7.69], "O10": [9.93, 1.0, 10.48], "O12": [6.95, 1.25, 5.07], "O13": [9.56, -0.17, 6.54], "O14": [0.48, 9.45, 3.69], "O15": [7.7, 9.63, 8.14], "O16": [8.29, 7.46, 9.86], "O21": [4.97, 8.98, 8.96], "O22": [7.44, 11.01, 10.39], "O27": [9.5, 9.64, 10.58], "O28": [7.08, 2.58, 10.25], "O35": [10.41, 11.3, 2.41], "O36": [4.51, 11.47, 4.61], "O41": [4.28, 6.97, 6.38], "O42": [0.96, 10.68, 5.94], "O43": [-0.99, 3.88, 2.01], "O48": [7.95, 1.02, 8.01], "O49": [7.06, 3.93, 7.33], "O52": [0.39, 8.43, 1.06], "O56": [7.32, 0.79, 1.75], "O58": [0.34, 0.39, 8.33], "O61": [8.77, 4.78, 9.62], "O65": [1.69, 2.33, 11.94], "O66": [5.04, 10.03, 0.35], "Zr73": [6.74, 3.21, 5.32], "Zr74": [9.76, 6.89, 8.43], "Zr76": [8.16, 2.92, 8.64], "Zr80": [6.23, 0.11, 3.38], "Zr100": [7.41, 10.96, 6.4], "Zr103": [9.24, 10.85, 8.87], "Zr106": [6.73, 9.16, 9.93], "Ru108": [0.6, 1.84, 2.79]}}, {"charge": "−2", "unpaired_electrons": 0, "carriers": "on or beside the defect", "lowest_of_the_charges_tried_at_fermi_levels": "above 3.24 eV", "formation_energy_in_r2scan_ev": 12.98, "correction_included_in_hse06_ev": 0.3, "bonds_of_the_added_Ru": "O at 2.03, O at 2.06, O at 2.08, O at 2.10, O at 2.17 Å", "other_minima": [{"uncorrected_energy_over_this_in_hse06_ev": 0.31, "unpaired_electrons": 2}, {"uncorrected_energy_over_this_in_hse06_ev": 0.88, "unpaired_electrons": 4}], "unpaired_electrons_tried_in_either_method": [0, 2, 4], "starts": {"HSE06": 3, "r²SCAN": 17}, "largest_force_ev_per_angstrom": 0.025, "relaxed_positions_of_atoms_that_moved_over_0.15_angstrom": {"O6": [2.79, 10.69, 8.05], "O9": [6.44, 7.08, 7.69], "O10": [9.91, 1.02, 10.47], "O12": [6.96, 1.24, 5.06], "O13": [9.56, -0.2, 6.54], "O14": [0.55, 9.46, 3.73], "O15": [7.7, 9.62, 8.12], "O16": [8.3, 7.48, 9.85], "O21": [4.97, 8.98, 8.94], "O22": [7.44, 11.0, 10.38], "O27": [9.54, 9.65, 10.57], "O28": [7.1, 2.57, 10.25], "O35": [10.43, 11.16, 2.34], "O38": [1.95, 3.11, 3.67], "O41": [4.3, 6.97, 6.37], "O42": [0.97, 10.68, 5.94], "O43": [-1.05, 3.9, 1.99], "O48": [7.94, 1.02, 7.99], "O49": [7.06, 3.92, 7.33], "O52": [0.4, 8.41, 1.06], "O56": [7.32, 0.79, 1.74], "O58": [0.33, 0.36, 8.33], "O59": [1.98, -0.16, 10.84], "O61": [8.76, 4.81, 9.58], "O65": [1.78, 2.33, 11.87], "O66": [5.03, 10.03, 0.34], "Zr73": [6.73, 3.2, 5.3], "Zr74": [9.75, 6.87, 8.41], "Zr75": [10.11, 10.68, 4.59], "Zr76": [8.17, 2.92, 8.63], "Zr100": [7.43, 10.94, 6.37], "Zr103": [9.24, 10.85, 8.86], "Ru108": [0.62, 1.79, 2.8]}}]}